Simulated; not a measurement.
{"formula": "SrPd2", "space_group": "P6_3/mmc", "property": "electric field gradients and quadrupole couplings", "method": {"name": "r²SCAN", "program": "our DFT code", "known_error": "In our tests on 74 crystals, 83 quadrupole couplings of various elements lay typically 10% from the measured ones, and within 25% four times in five, though small ones can be far off."}, "notes": ["The gradients are for atoms at rest. Vzz is the tensor's principal value of largest size. A coupling is the size of eQVzz/h, for the isotope's tabulated quadrupole moment Q (Stone, IAEA, INDC(NDS)-0833, 2021). A site's number counts its element's sites in the structure's order."], "caution": "Some of these results are doubtful; see the notes after them.", "values": {"sites": {"Sr": {"Vzz_1e21_V_per_m2": -0.09, "asymmetry": 0.0, "isotope": "87Sr", "quadrupole_coupling_size_MHz": 0.687, "highest_NQR_line_MHz": 0.114}, "Pd1": {"Vzz_1e21_V_per_m2": -8.4, "asymmetry": 0.0, "Vzz_axis": "along c", "isotope": "105Pd", "quadrupole_coupling_size_MHz": 134, "highest_NQR_line_MHz": 40.2}, "Pd2": {"Vzz_1e21_V_per_m2": -10.3, "asymmetry": 0.4, "Vzz_axis": "at right angles to c", "isotope": "105Pd", "quadrupole_coupling_size_MHz": 165, "highest_NQR_line_MHz": 48.1}}}, "structure": {"cell": {"a": 5.544, "c": 9.15}, "sites": [["Sr", "4f", "1/3", "2/3", 0.0662], ["Pd", "2a", 0, 0, 0], ["Pd", "6h", 0.8324, 0.6648, 0.25]], "relaxed_in": "r²SCAN", "starting_structure": "a calculated one from the Alexandria database"}, "ground_state": {"method": "r²SCAN", "program": "our DFT code", "energy_above_hull_meV_per_atom": 32, "magnetic_order": "none"}, "notes_on_the_results": {"notes": ["By Löwdin's projections, Pd1's d orbitals hold 9.42 electrons, and dxy + dx²−y² − (dxz + dyz)/2 − dz² is +0.08, with z along the axis of Vzz; Pd2's d orbitals hold 9.39 electrons, and dxy + dx²−y² − (dxz + dyz)/2 − dz² is +0.07, with z along the axis of Vzz. These counts move charge from anions to cations, so they compare only between sites with like neighbours, and to about 0.03 electron. A positive imbalance makes Vzz more positive, but uneven p orbitals, which aren't counted, often outweigh it.", "The gradient at Pd1 and Pd2 is what is left of large parts that cancel. In our repeats of gradients over 0.3 × 10²¹ V/m² that passed our other checks, our DFT code's and VASP's sizes differed by over a quarter at 3 of 36 sites of Pd and 12 of 55 of Pt.", "At Sr, a coarser mesh of k-points may change the gradient by up to a quarter, or by 0.04 × 10²¹ V/m² where it is small.", "The remaining notes are on the crystal's structure and ground state.", "The crystal lies 32 meV per atom above another structure of this formula, a measured one (COD 2310982) in space group Fd-3m."]}, "run_times": {"this_property": ["Our DFT code, r²SCAN single point with electric field gradients (12 atoms, 1,008 k-points): 18 s on 16 vCPUs (Intel Xeon).", "Our DFT code, r²SCAN single point with electric field gradients (12 atoms, 486 k-points): 32 s on 4 vCPUs (Intel Xeon).", "Our DFT code, r²SCAN single point (12 atoms, 486 k-points): 51 s on 4 vCPUs (Intel Xeon).", "Together these used 10 vCPU-minutes."]}}